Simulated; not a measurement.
{"material": "amorphous Hf₅₈Lu₃₄Al₈ oxide", "family": "amorphous high-κ oxides", "design": {"base": "Hf", "second": "Al", "second_percent": 8, "third": "Lu", "third_percent": 34, "fourth": null, "fourth_percent": 0, "nitrogen": 0}, "nominal_atomic_percent": {"Al": 2.87, "Hf": 20.79, "Lu": 12.19, "O": 64.16}, "method": "One cell of this glass, which learned potentials quenched from the melt and DFT then relaxed. One cell's values scatter about the glass's. Springs kept the hot anions from pairing. So fast a quench leaves more disorder than a real glass has, and the composition may really crystallise or unmix. VASP then calculated the cells in r²SCAN+rVV10 at one k-point, without spin. A cell counts as relaxed if no force is over 0.15 eV/Å. A learned potential proposes how the ions follow a strain or a field, and directions in which it slides are pinned. That can leave one cell's modulus a fifth too high. The moduli are Voigt's averages, an upper bound. Neighbours are counted within 1.32 times the cation's usual distance to its three nearest anions, and their means are over the cations. The mean bond length averages each kind of bond's median. The formation energy is from the elements' crystals and molecules, whose runs had their own cutoff and k-meshes, with no correction. The electrons' responses are plain r²SCAN's. The spectrum is of independent electrons on a finer mesh, with the empty bands raised by HSE06's shift. Tauc's line is fitted where α is 30,000 to 200,000 per cm, and no gap is given where it ends well below the cells' lowest transitions. The index is at 633 nm, from ε∞ in a finite field, with that spectrum's dispersion.", "check_against_measurements": {"summary": "Against measurements on dense films and bulk glasses of oxides and oxynitrides, this method's mean error, and its root-mean-square error in a change, were: density 1% low and 5% (45 cases); Young's modulus 18% low and 21% (29 cases); index 1% high and 3% (34 cases); dielectric constant κ 3% low and 37% (76 cases); Tauc gap 13% low and 23% (31 cases, and 1 with no value). Over amorphous materials of all sorts, they were 1% high and 2% for 50 bond lengths, and 1% high and 13% for 53 coordination numbers. No formation energy or thermal conductivity was compared.", "properties": {"density": {"bar": "met", "least_change_taken_as_resolved": "12%"}, "Young's modulus": {"bar": "missed, with an error in a change of 21% (23% among films), against a bar of 11% and 64% for predicting no change", "least_change_taken_as_resolved": "26%"}, "refractive index": {"bar": "missed, with an error in a change of 4.1% among films, against a bar of 3.5% and 19% for predicting no change", "least_change_taken_as_resolved": "7%"}, "dielectric constant κ": {"bar": "missed, with an error in a change of 37% (45% among films), against a bar of 15% and 90% for predicting no change", "least_change_taken_as_resolved": "57%"}, "Tauc gap": {"bar": "missed, with an error in a change of 23%, against a bar of 9% and 39% for predicting no change", "least_change_taken_as_resolved": "26%"}, "mean bond length": {"bar": "missed, with an error in a change of 2.7% among films, against a bar of 2% and 22% for predicting no change", "least_change_taken_as_resolved": "4%"}, "mean coordination number": {"bar": "missed, with an error in a change of 13% (15% among films), against a bar of 10% and 69% for predicting no change", "least_change_taken_as_resolved": "17%"}}}, "atoms_in_the_cell": {"Al": 3, "Hf": 21, "Lu": 13, "O": 66}, "density_g_per_cm3": 9.103, "youngs_modulus_gpa": 124.597, "mean_coordination": 6.243, "mean_bond_length_angstrom": 2.14, "formation_energy_ev_per_atom": -3.711, "bulk_modulus_gpa": 94.065, "shear_modulus_gpa": 48.7, "failures": [], "structure_from_the_learned_potential": {"cubic_cell_side_angstrom": 10.928, "positions_angstrom": {"Al": [[5.909, 9.778, 3.275], [0.695, 2.71, 4.595], [1.334, 9.435, 0.973]], "Hf": [[3.302, 1.365, 3.892], [3.835, 9.243, 5.385], [6.595, 4.111, 7.528], [3.622, 4.357, 5.408], [8.616, 9.969, 5.182], [4.548, 6.785, 7.923], [7.71, 2.522, 0.437], [2.06, 6.456, 9.92], [9.832, 4.559, 9.857], [0.926, 10.029, 4.31], [6.652, 7.195, 4.804], [4.406, 6.612, 2.385], [6.197, 8.58, 10.73], [10.571, 1.066, 10.582], [5.052, 4.321, 10.44], [0.594, 6.923, 5.337], [2.179, 1.405, 7.204], [10.867, 9.85, 7.556], [3.146, 9.65, 9.297], [5.426, 1.373, 9.092], [0.633, 6.661, 2.011]], "Lu": [[6.182, 9.427, 7.399], [8.909, 4.801, 4.97], [2.393, 3.438, 0.715], [5.437, 3.525, 2.704], [7.971, 5.936, 1.295], [8.385, 6.782, 7.86], [6.043, 1.364, 5.73], [9.16, 9.516, 1.848], [10.067, 7.975, 10.229], [9.533, 2.18, 7.578], [1.135, 4.661, 7.472], [4.576, 0.46, 1.046], [9.036, 1.66, 3.233]], "O": [[5.742, 5.484, 8.985], [1.332, 10.685, 6.295], [0.196, 6.099, 9.191], [3.657, 0.738, 5.882], [5.174, 0.493, 3.19], [5.01, 8.204, 3.693], [3.061, 4.762, 9.971], [2.304, 3.26, 4.176], [10.734, 10.017, 0.247], [6.527, 4.251, 0.884], [0.29, 0.684, 8.608], [0.231, 3.388, 8.892], [2.568, 6.364, 7.937], [4.115, 4.816, 1.405], [6.351, 1.107, 0.072], [8.083, 8.982, 0.049], [7.316, 5.781, 6.213], [2.766, 3.309, 6.98], [1.01, 5.203, 0.711], [7.694, 5.942, 3.544], [9.686, 7.385, 1.467], [9.343, 0.098, 6.777], [6.443, 7.839, 8.72], [9.512, 8.55, 8.292], [3.312, 0.708, 8.683], [5.177, 10.142, 9.737], [1.129, 1.112, 3.924], [9.08, 0.945, 1.194], [3.945, 9.154, 7.463], [7.77, 0.734, 4.625], [3.812, 7.698, 9.858], [7.568, 8.981, 3.512], [2.065, 8.312, 5.161], [9.118, 4.146, 0.748], [8.604, 4.48, 8.263], [5.669, 9.581, 1.489], [1.943, 5.488, 5.536], [10.243, 5.858, 6.477], [5.092, 7.582, 6.117], [6.578, 3.116, 9.49], [10.503, 8.838, 5.589], [0.689, 8.971, 2.546], [1.311, 8.974, 8.829], [4.866, 5.108, 6.753], [7.735, 8.345, 6.15], [5.954, 6.932, 0.997], [1.209, 7.803, 0.302], [10.113, 3.306, 3.986], [4.17, 2.483, 10.477], [7.84, 3.067, 6.187], [8.664, 6.343, 10.082], [9.08, 2.204, 9.785], [6.645, 0.47, 7.719], [3.692, 2.207, 2.079], [2.923, 10.248, 3.773], [0.382, 2.597, 6.341], [9.88, 10.538, 3.681], [7.337, 2.584, 2.508], [2.755, 10.22, 0.372], [5.781, 10.053, 5.308], [0.943, 1.963, 0.662], [4.91, 5.443, 3.917], [10.664, 6.189, 3.764], [4.801, 2.81, 4.622], [2.524, 6.922, 2.562], [5.321, 2.579, 7.408]]}}, "structure_relaxed_by_dft": {"cubic_cell_side_angstrom": 10.931, "positions_angstrom": {"Al": [[5.911, 9.792, 3.295], [0.695, 2.724, 4.616], [1.334, 9.444, 0.976]], "Hf": [[3.294, 1.373, 3.9], [3.832, 9.236, 5.392], [6.586, 4.101, 7.527], [3.62, 4.366, 5.414], [8.627, 9.942, 5.178], [4.561, 6.793, 7.924], [7.717, 2.509, 0.424], [2.08, 6.489, 9.924], [9.857, 4.532, 9.864], [0.933, 10.033, 4.315], [6.631, 7.181, 4.797], [4.411, 6.623, 2.381], [6.179, 8.593, 10.732], [10.585, 1.063, 10.587], [5.069, 4.338, 10.43], [0.59, 6.929, 5.349], [2.168, 1.412, 7.205], [10.864, 9.855, 7.553], [3.146, 9.663, 9.293], [5.406, 1.386, 9.084], [0.638, 6.672, 2.017]], "Lu": [[6.204, 9.448, 7.414], [8.914, 4.816, 4.979], [2.396, 3.44, 0.685], [5.441, 3.54, 2.707], [7.976, 5.933, 1.279], [8.374, 6.756, 7.876], [6.048, 1.366, 5.709], [9.149, 9.493, 1.855], [10.091, 7.98, 10.216], [9.486, 2.166, 7.563], [1.137, 4.683, 7.502], [4.566, 0.473, 1.048], [9.052, 1.647, 3.229]], "O": [[5.783, 5.496, 8.975], [1.335, 10.679, 6.302], [0.209, 6.093, 9.198], [3.645, 0.751, 5.883], [5.161, 0.504, 3.219], [5.009, 8.209, 3.688], [3.095, 4.803, 9.958], [2.298, 3.272, 4.182], [10.738, 10.014, 0.238], [6.54, 4.245, 0.874], [0.265, 0.677, 8.606], [0.323, 3.37, 8.977], [2.57, 6.402, 7.941], [4.124, 4.832, 1.397], [6.343, 1.122, 0.063], [8.074, 8.958, 0.038], [7.296, 5.762, 6.214], [2.763, 3.311, 6.97], [1.012, 5.213, 0.715], [7.69, 5.937, 3.537], [9.694, 7.381, 1.466], [9.329, 0.084, 6.771], [6.441, 7.842, 8.733], [9.505, 8.55, 8.276], [3.297, 0.707, 8.681], [5.174, 10.169, 9.736], [1.122, 1.119, 3.974], [9.08, 0.94, 1.169], [3.971, 9.156, 7.473], [7.774, 0.702, 4.608], [3.829, 7.721, 9.869], [7.566, 8.977, 3.513], [2.058, 8.321, 5.18], [9.131, 4.13, 0.752], [8.639, 4.428, 8.241], [5.682, 9.598, 1.501], [1.942, 5.5, 5.546], [10.24, 5.872, 6.494], [5.078, 7.573, 6.105], [6.575, 3.122, 9.479], [10.504, 8.843, 5.59], [0.683, 8.967, 2.546], [1.304, 8.968, 8.835], [4.854, 5.111, 6.77], [7.733, 8.321, 6.145], [5.952, 6.933, 0.984], [1.219, 7.813, 0.307], [10.118, 3.311, 4.0], [4.165, 2.496, 10.467], [7.812, 3.042, 6.165], [8.682, 6.313, 10.082], [9.095, 2.215, 9.784], [6.667, 0.506, 7.725], [3.689, 2.233, 2.085], [2.918, 10.254, 3.773], [0.365, 2.609, 6.365], [9.893, 10.529, 3.678], [7.341, 2.573, 2.499], [2.763, 10.213, 0.368], [5.784, 10.048, 5.306], [0.961, 1.914, 0.705], [4.917, 5.465, 3.929], [10.672, 6.192, 3.772], [4.788, 2.825, 4.63], [2.533, 6.942, 2.555], [5.295, 2.588, 7.41]]}}, "run_times": ["melt and quench on the learned potential PET-MAD-S 1.6 (with VASP's single points, to correct its pressure), 6 runs (98 to 103 atoms): 6,688 to 10,216 s each on 4 vCPUs (AMD EPYC).", "r²SCAN+rVV10 relaxation in VASP, 6 runs (98 to 103 atoms): 1,171 to 6,440 s each on 16 vCPUs (AMD EPYC, Intel Xeon).", "r²SCAN response to a field in VASP, 4 runs (98 to 103 atoms): 3,020 to 4,258 s each on 16 vCPUs (AMD EPYC).", "r²SCAN+rVV10 force constants in VASP, 4 runs (98 to 103 atoms): 1,193 to 2,186 s each on 16 vCPUs (AMD EPYC, Intel Xeon).", "r²SCAN+rVV10 elastic constants in VASP, 6 runs (98 to 103 atoms): 1,827 to 3,793 s each on 16 vCPUs (AMD EPYC).", "HSE06 levels in VASP, 4 runs (98 to 103 atoms): 510 to 1,032 s each on 16 vCPUs (AMD EPYC).", "r²SCAN optical spectrum in VASP, 4 runs (98 to 103 atoms): 1,170 to 2,197 s each on 16 vCPUs (AMD EPYC, Intel Xeon)."]}